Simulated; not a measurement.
{"formula": "Ti3AuN", "space_group": "Pm-3m", "property": "magnetic ground state among collinear orders", "method": {"name": "r²SCAN", "program": "dft", "known_error": "On metals with no moment on V to Ni or in an f shell in our tests, it told rightly whether a magnet has a net moment or is an antiferromagnet in 4 of 7, gave moments to 7 of 18 that have no magnetic order, and made weak magnets' moments several times too large. Its competing phases and elements may have used any of our builds. Put on one zero, their energies agreed within 0.13 meV per atom in nine of ten, but about one magnetic run in fifty ended in another state."}, "notes": ["The moments are spins alone, and a site's is that within a sphere whose radius is about 0.4 of its atom's shortest bond.", "The values with spin–orbit coupling rest on a further run, with no atom moved and the spins started along c. All the others leave it out.", "The polarisation is averaged over about 0.1 eV."], "caution": "Some of these results are doubtful; see the notes after them.", "structure": {"cell": {"a": 4.116}, "sites": [["Ti", "3c", 0, 0.5, 0.5], ["Au", "1a", 0, 0, 0], ["N", "1b", 0.5, 0.5, 0.5]], "relaxed_in": "r²SCAN", "starting_structure": "a calculated one, made by putting other elements into a structure from the Materials Project or the Crystallography Open Database and relaxing it with the learned potential PET-OMat"}, "values": {"magnetic_order": "ferromagnetic", "kind_of_order_is_decided_in_this_method": true, "net_moment_μB_per_formula_unit": 1.17, "magnetisation_T": 0.2, "site_moments_μB": {"Ti": 0.25, "Au": 0.03, "N": -0.03}, "spin_polarisation_at_fermi_level_percent": 64, "with_spin_orbit": {"sizes_of_spin_moments_μB": {"Ti": 0.28}, "net_spin_moment_μB_per_formula_unit": 1.28}, "without_it_on_the_same_k_points": {"sizes_of_spin_moments_μB": {"Ti": 0.28}, "net_spin_moment_μB_per_formula_unit": 1.28}, "list_of_orders": [{"order": "parallel spins", "energy_meV_per_magnetic_atom": 0}, {"order": "spins opposed in half of the Ti–Ti pairs at 2.91 Å and all of the bridged Ti–Ti pairs at 4.12 Å", "energy_meV_per_magnetic_atom": 5.9}, {"order": "no moments", "energy_meV_per_magnetic_atom": 13.6}]}, "ground_state": {"method": "r²SCAN", "program": "dft", "energy_above_hull_meV_per_atom": 0}, "notes_on_the_results": {"notes": ["By their coarse meshes of k-points, the list's energies can be several meV off.", "The pairs that N bridges at over 140° are Ti–N–Ti at 4.12 Å (180°). DFT often gives a metal weak moments that the real one lacks, so this one's may not be real.", "This is the lowest state found from six collinear starts. The list's distances and energies, per Ti, are from rougher runs with fewer k-points, on the structure relaxed from parallel spins. With the full k-points, and relaxed only where that promised a gain, the best other state lies 8.1 meV per Ti higher."]}}